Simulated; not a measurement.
{"formula": "Gd2Nb3Ge4", "space_group": "Pnma", "property": "orbital make-up of the electronic states", "method": {"name": "r²SCAN, with Löwdin's projections of the states", "program": "our DFT code", "known_error": "In our tests on 61 crystals, our DFT code and VASP agreed within 0.05 eV on a centre and 1 point on a share nine times in ten, but another choice of orbitals often changes a share by 10 to 60% of itself, and typically moves a centre by 0.1 eV, or by 0.3 for an early metal's d and 0.7 for a metal's p."}, "notes": ["Our DFT code projects the states on free atoms' orbitals, made orthogonal by Löwdin's method, and our own script averages over energy, so counts and shares are approximate.", "A shell's centre is the mean energy of the middle 80% of its filled states, over all its element's atoms, and its marks are the means around their 10% and 90% points. Its count includes its share of the bonds, so a formally empty shell has one too.", "r²SCAN puts Gd's filled 4f states about 3 eV too high, and its empty ones too low.", "Energies are from the Fermi level, and states are counted down to −12 eV, or −17 for Gd 5d, Nb 4d, Ge 4s and Ge 4p. A shell may have gaps between its marks, so its centre is a mean and needn't be a level. Weight in a distant band can pull a mark far out, and the centre too.", "Densities of states are of both spins, and are converged to about 5%, except beside narrow peaks and in dips. Those at the Fermi level are averaged over about 0.1 eV, so beside a steep edge they take in its tail.", "The rest of the states lies in shells that aren't named, such as most elements' outer s, or in no orbital, as between the atoms. Most metals' empty p shells aren't projected on, so their neighbours' counts and shares take in part of that weight.", "The d shell of Gd is wide enough to take in part of the neighbours' states, so its weight in the filled states and at the Fermi level can be too high.", "These states are calculated without spin–orbit coupling, which would split Gd 4f.", "The remaining notes are on the crystal's structure and ground state.", "r²SCAN can choose the wrong magnetic order in a metal."], "caution": "The crystal's structure or ground state is in some doubt; see the notes after the results.", "structure": {"cell": {"a": 7.023, "b": 13.586, "c": 7.212}, "sites": [["Gd", "8d", 0.0019, 0.0954, 0.1731], ["Nb", "4c", 0.1641, 0.25, 0.514], ["Nb", "8d", 0.1595, 0.6274, 0.3277], ["Ge", "4c", 0.0399, 0.25, 0.8773], ["Ge", "4c", 0.3049, 0.25, 0.1332], ["Ge", "8d", 0.1719, 0.0422, 0.5399]], "relaxed_in": "r²SCAN", "starting_structure": "a calculated one from the Materials Project"}, "values": {"filled_shells": {"Gd 5d": {"electrons_per_atom": 2.3, "centre_eV": -2.41, "lower_mark_eV": -7.7, "upper_mark_eV": -0.5}, "Gd 4f": {"electrons_per_atom": 7.0, "centre_eV": -4.84, "lower_mark_eV": -4.9, "upper_mark_eV": -4.8}, "Nb 4d": {"electrons_per_atom": 4.3, "centre_eV": -1.98, "lower_mark_eV": -5.5, "upper_mark_eV": -0.4}, "Ge 4s": {"electrons_per_atom": 1.3, "centre_eV": -8.89, "lower_mark_eV": -10.3, "upper_mark_eV": -6.2}, "Ge 4p": {"electrons_per_atom": 2.8, "centre_eV": -2.86, "lower_mark_eV": -5.2, "upper_mark_eV": -1.3}}, "states_at_the_fermi_level_per_eV_per_atom": 0.34, "mean_states_per_eV_per_atom_in_ranges_from_the_fermi_level": {"−1.5 to 0 eV": 0.67, "−0.3 to 0 eV": 0.44, "0 to 0.3 eV": 0.28, "0 to 1.5 eV": 0.42}, "shares_at_the_fermi_level_percent": {"Nb 4d": 65, "Gd 5d": 16, "Ge 4p": 13, "Gd 4f": 2, "Ge 4s": 1, "the rest": 4}, "states_at_the_fermi_level_per_eV_per_atom_of_its_element": {"Gd 5d": 0.24, "Gd 4f": 0.027, "Nb 4d": 0.66, "Ge 4s": 0.005, "Ge 4p": 0.098}}, "ground_state": {"method": "r²SCAN", "program": "our DFT code", "energy_above_hull_meV_per_atom": 0, "magnetic_order": "antiferromagnetic", "kind_of_order_is_decided_in_this_method": false}, "notes_on_the_results": {"notes": ["Within 1.5 eV of the Fermi level the density of states, per eV and atom and averaged over about 0.1 eV, is highest (0.91) at −0.75 eV. Within 1.5 eV of the Fermi level it is lowest (0.25) at +0.30 eV.", "The remaining notes are on the crystal's structure and ground state.", "The magnetic order is undecided, since the lowest states are too close to rank with confidence."]}, "run_times": {"this_property": ["Our DFT code, r²SCAN single point with density of states (36 atoms, 75 k-points, 450-point k-mesh for the density of states, spin-polarised): 16 min on 16 vCPUs (Intel Xeon)."]}}